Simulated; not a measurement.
{"formula": "PbBeF4", "space_group": "I4_1/amd", "property": "band gap", "method": {"name": "HSE06, without phonons or spin–orbit coupling, but for the values that name the coupling", "program": "dft", "known_error": "In our tests on ten halides of Tl or Pb, HSE06 without spin–orbit coupling missed the measured gap by 0.3 eV on average, either way."}, "notes": ["HSE06's band edges were sought on its k-mesh, at points where the ground state's bands lie at or near their edges, and where its own levels pointed to a narrower gap. So a place that symmetry doesn't fix is usually taken from those bands, and is only rough.", "The change that spin–orbit coupling makes to the gap is from HSE06 made self-consistent with it.", "In our tests on five halides of Tl or Pb, HSE06's gap with the coupling was 0.4 to 1.0 eV narrower than the measured one.", "Coordinates of k are in the reciprocal axes of the conventional cell."], "values": {"band_gap_eV": 7.06, "gap_type": "indirect", "valence_top_at": "near k = (0.33, 0.33, 0)", "conduction_bottom_at": "near k = (0.28, 0.28, 0.53)", "least_direct_gap_eV": 7.25, "least_direct_gap_at": "near k = (0.33, 0.33, 0.57)", "band_gap_with_spin_orbit_eV": 6.42, "least_direct_gap_with_spin_orbit_eV": 6.57}, "structure": {"origin_choice": 2, "cell": {"a": 7.329, "c": 6.426}, "sites": [["Pb", "4a", 0, 0.75, 0.125], ["Be", "4b", 0, 0.25, 0.375], ["F", "16h", 0, 0.0816, 0.2263]], "relaxed_in": "r²SCAN", "starting_structure": "a calculated one from the Open Quantum Materials Database"}, "ground_state": {"method": "r²SCAN", "program": "dft", "energy_above_hull_meV_per_atom": 33, "band_gap_eV": 6.17, "band_gap_with_spin_orbit_eV": 5.5, "magnetic_order": "none"}, "notes_on_the_results": {"notes": ["The remaining notes are on the crystal's structure and ground state.", "The crystal lies 33 meV per atom above another structure of this formula, one built by analogy with a form of SrBeF₄, in space group P2_1/c."]}, "run_times": {"this_property": ["HSE06 single point with band energies, 2 runs (12 atoms, 3×3×3 k-mesh): 9 s (bands at 7 k-points) and 11 s (bands at 3 k-points) on 16 vCPUs (Intel Xeon).", "HSE06+SOC single point with band energies (12 atoms, 3×3×3 k-mesh, bands at 3 k-points): 1.8 min on 16 vCPUs (Intel Xeon).", "Together these used 34 vCPU-minutes."]}}